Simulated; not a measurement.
{"formula": "Ti6IrBi", "space_group": "Pm-3", "property": "Bader charges", "method": {"name": "r²SCAN, with Bader's analysis of the density", "program": "our DFT code", "known_error": "In our tests on over 100 crystals, our DFT code's and VASP's mean charges of an element differed by 0.01 e in the median, and by about 0.3 e at most, in perchlorates, where our DFT code's match a calculation with all the electrons."}, "notes": ["A Bader charge is not an oxidation state: in a salt it's usually smaller, and in an alloy it also counts how the atoms share the space.", "Our own script averages the atoms' charges, and gives any maximum of the density on a bond between two like atoms of a non-metal or metalloid to those atoms.", "Electrons between the atoms, as in an electride, count as an atom's unless the density has a maximum there.", "The values leave out spin–orbit coupling."], "caution": "The crystal's structure or ground state is in some doubt; see the notes after the results.", "structure": {"cell": {"a": 5.136}, "sites": [["Ti", "6f", 0.2341, 0, 0.5], ["Ir", "1a", 0, 0, 0], ["Bi", "1b", 0.5, 0.5, 0.5]], "relaxed_in": "r²SCAN", "starting_structure": "a calculated one from the Open Quantum Materials Database"}, "values": {"mean_charges_e": {"Ti": 0.76, "Ir": -3.03, "Bi": -1.55}, "mean_basin_volumes_Å3": {"Ti": 13.0, "Ir": 29.7, "Bi": 28.0}}, "ground_state": {"method": "r²SCAN", "program": "our DFT code", "energy_above_hull_meV_per_atom": 28, "magnetic_order": "antiferromagnetic", "kind_of_order_is_decided_in_this_method": false}, "notes_on_the_results": {"notes": ["The remaining notes are on the crystal's structure and ground state.", "The magnetic order is undecided, since the lowest states are too close to rank with confidence. Only some starts reach its moments, and DFT often gives such a metal moments that the real one lacks, so this one's may not be real."]}, "run_times": {"this_property": ["Our DFT code, r²SCAN single point with Bader charges (16 atoms, 432 k-points, spin-polarised): 84 s on 16 vCPUs (AMD EPYC)."]}}